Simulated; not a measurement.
{"formula": "RbHoTe2", "space_group": "R-3m", "property": "Bader charges", "method": {"name": "r²SCAN+rVV10, with Bader's analysis of the density", "program": "our DFT code", "known_error": "In our tests on ten compounds of lanthanides with 4f in the core, our DFT code's charge on the lanthanide was 0.03 to 0.08 e higher than VASP's, and no other element's differed by more."}, "notes": ["A Bader charge is not an oxidation state: in a salt it's usually smaller, and in an alloy it also counts how the atoms share the space.", "Our own script averages the atoms' charges, and gives any maximum of the density on a bond between two like atoms of a non-metal or metalloid to those atoms.", "The values leave out spin–orbit coupling.", "The remaining notes are on the crystal's structure and ground state.", "Ho is calculated as trivalent, with its 4f electrons held in the core, so their moment and levels are left out. Its PAW file is pslibrary's, regenerated with an added f projector that was set by agreement with VASP.", "The gap in r²SCAN+rVV10 is typically 20 to 30% too narrow, by our tests.", "With spin–orbit coupling a gap in r²SCAN+rVV10 is usually too narrow, so it needn't be nearer the real one than the gap without.", "The ground state's values with spin–orbit coupling are our DFT code's without it, plus the changes that VASP finds in r²SCAN, since our DFT code can't add it with our PAW files that hold 4f electrons in the core."], "caution": "The crystal's structure or ground state is in some doubt; see the notes after the results.", "values": {"mean_charges_e": {"Rb": 0.77, "Ho": 1.81, "Te": -1.29}, "mean_basin_volumes_Å3": {"Rb": 29.5, "Ho": 17.6, "Te": 49.0}}, "structure": {"cell": {"a": 4.459, "c": 25.293}, "sites": [["Rb", "3a", 0, 0, 0], ["Ho", "3b", 0, 0, 0.5], ["Te", "6c", 0, 0, 0.2336]], "relaxed_in": "r²SCAN+rVV10", "starting_structure": "a calculated one, made by putting other elements into a structure from the Materials Project or the Crystallography Open Database and relaxing it with the learned potential PET-OMat"}, "ground_state": {"method": "r²SCAN+rVV10", "program": "our DFT code", "energy_above_hull_meV_per_atom": 0, "magnetic_order_without_4f_moments": "none"}, "notes_on_the_results": {"notes": ["The remaining notes are on the crystal's structure and ground state.", "An estimate puts this formula's other structure higher. It rests on a stored DFT result in our DFT code's r²SCAN, shifted by a fit to the scale of our DFT code's r²SCAN+rVV10. Only the shift depends on a structure that a learned potential relaxed.", "The ground state's band edges weren't searched for again with spin–orbit coupling, so its gap with that may be too wide."]}, "run_times": {"this_property": ["Our DFT code, r²SCAN+rVV10 single point with Bader charges (4 atoms, 338 k-points): 16 s on 4 vCPUs (Intel Xeon)."]}}